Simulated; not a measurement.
{"formula": "K3Po2", "space_group": "C2/c", "property": "electric field gradients and quadrupole couplings", "method": {"name": "r²SCAN+rVV10", "program": "dft", "known_error": "In our tests on 74 crystals, 83 quadrupole couplings of various elements lay typically 10% from the measured ones, and within 25% four times in five, though small ones can be far off."}, "notes": ["The gradients are for atoms at rest. Vzz is the tensor's principal value of largest size. A coupling is the size of eQVzz/h, for the isotope's tabulated quadrupole moment Q (Stone, IAEA, INDC(NDS)-0833, 2021). A site's number counts its element's sites in the structure's order.", "Spin–orbit coupling is left out, which can move the gradients at and beside Po. In our tests it moved some heavy elements' by next to nothing, and Bi's in Bi₂Se₃ by over half.", "We haven't compared a gradient at Po with measurement, so the known error doesn't cover it.", "The remaining notes are on the crystal's structure and ground state.", "Nearly all the compounds of Po from which the hull is built are copies of like elements' compounds, so a missing competing phase is likelier than usual."], "caution": "Some of these results are doubtful; see the notes after them.", "structure": {"cell": {"a": 9.519, "b": 9.537, "c": 9.207, "beta": 107.6}, "sites": [["K", "4e", 0, 0.1259, 0.25], ["K", "8f", 0.1984, 0.4373, 0.9812], ["Po", "8f", 0.1274, 0.2283, 0.6375]], "relaxed_in": "r²SCAN+rVV10", "starting_structure": "a guess, made by putting other elements into another crystal's structure, with its cell estimated from like compounds, by learned potentials and a fit to DFT's volumes"}, "values": {"sites": {"K1": {"Vzz_1e21_V_per_m2": -1.0, "asymmetry": 0.45, "Vzz_axis": "at 16° to its shortest bond (to Po)", "isotope": "39K", "quadrupole_coupling_size_MHz": 1.45, "highest_NQR_line_MHz": 0.751}, "K2": {"Vzz_1e21_V_per_m2": 1.45, "asymmetry": 0.47, "Vzz_axis": "at 64° to its shortest bond (to Po)", "isotope": "39K", "quadrupole_coupling_size_MHz": 2.12, "highest_NQR_line_MHz": 1.1}, "Po": {"Vzz_1e21_V_per_m2": 90.4, "asymmetry": 0.04}}}, "ground_state": {"method": "r²SCAN+rVV10", "program": "dft", "energy_above_hull_meV_per_atom": 41, "magnetic_order": "none"}, "notes_on_the_results": {"notes": ["At Po, a coarser mesh of k-points may change the gradient by up to a quarter, or by 0.04 × 10²¹ V/m² where it is small.", "The remaining notes are on the crystal's structure and ground state.", "The ground state's bands, in r²SCAN+rVV10, touch or overlap only slightly, and that functional can close a real gap.", "Spin–orbit coupling takes the ground state's density of states at the Fermi level from 0.10 to 0.13 per eV per atom."]}, "run_times": {"this_property": ["r²SCAN+rVV10 single point with electric field gradients, 2 runs (10 atoms): 23 s (576 k-points) and 83 s (1,152 k-points) on 16 vCPUs."]}}